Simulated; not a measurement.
{"formula": "SrYFe2O6", "space_group": "Pmn2_1", "property": "altermagnetism and spin splitting", "method": {"name": "r²SCAN+U (U = 2.5 eV on Fe)", "program": "dft", "known_error": "Its classing of a given order agreed with a second analysis for all 137 antiferromagnets in our tests, so it is as sure as the calculated order and structure."}, "notes": ["The remaining notes are on the crystal's structure and ground state.", "r²SCAN+U can choose the wrong magnetic order, or give one to a crystal that really has none."], "caution": "The crystal's structure or ground state is in some doubt; see the notes after the results.", "values": {"is_altermagnet": false, "largest_spin_moment_within_a_sphere_μB": 3.71, "best_other_order_less_best_altermagnet_meV_per_magnetic_atom": -27}, "structure": {"cell": {"a": 7.606, "b": 5.568, "c": 5.39}, "sites": [["Sr", "2a", 0, 0.2224, 0], ["Y", "2a", 0, 0.684, 0.4806], ["Fe", "4b", 0.2491, 0.7618, 0.9935], ["O", "2a", 0, 0.2749, 0.5474], ["O", "2a", 0, 0.7665, 0.8969], ["O", "4b", 0.2012, 0.9442, 0.2977], ["O", "4b", 0.2191, 0.4725, 0.2245]], "relaxed_in": "r²SCAN+U (U = 2.5 eV on Fe)", "starting_structure": "a guess, made by putting other elements into another crystal's structure, and relaxing or resizing it with learned potentials"}, "ground_state": {"method": "r²SCAN+U", "program": "dft", "energy_above_hull_meV_per_atom": 36, "magnetic_order": "antiferromagnetic"}, "notes_on_the_results": {"notes": ["In the calculated order, spins are opposed in 2/3 of the Fe–Fe pairs at 3.78 Å and in none at 3.82 Å. The real crystal's pattern can be another.", "It isn't an altermagnet, since a translation takes one spin's atoms to the other's, which makes the two spins' bands the same at every k-point. Of the orders that were searched, the best altermagnet lies 27 meV per Fe higher. That compares the best order of each sort on the structure and k-points of the search's rougher runs, and so leaves out what each gains by relaxing.", "The remaining notes are on the crystal's structure and ground state.", "The crystal comes out as a metal with its U, which suits insulators: a U favours moments, and an order of charges or orbitals that would open a gap can be missed."]}}